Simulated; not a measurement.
{"formula": "Ga5P3Se3", "space_group": "Pmm2", "property": "relaxed structure and formation energy", "method": {"name": "r²SCAN", "program": "dft", "known_error": "On compounds other than oxides and halides in our tests, it missed measured formation enthalpies by 0.06 eV per atom and volumes by 1.6% on average. Its competing phases and elements may have used any of our builds. Put on one zero, their energies agreed within 0.13 meV per atom in nine of ten, but about one magnetic run in fifty ended in another state."}, "notes": ["A learned potential took the relaxation's first steps, and DFT finished it. No distortion of lower symmetry was looked for, except any that an order of spins or orbitals brings, so the crystal may be unstable against one.", "The hull is built from a list of measured and predicted phases of these elements, in the same method. Most of those were relaxed by a learned potential and then loosely by DFT, which in a few left the potential's cell as it was.", "A label such as Ga1 counts that element's sites, in the structure's order.", "Our list of phases has no other structure of this formula, so none was compared."], "values": {"formation_energy_eV_per_atom": -0.601, "energy_above_hull_meV_per_atom": 6, "cohesive_energy_eV_per_atom": 3.5, "band_gap_eV": 1.08, "gap_is_direct": false, "least_direct_gap_eV": 1.21, "density_g_per_cm3": 4.58, "volume_Å3_per_atom": 22.38, "magnetic_order": "none", "dimensions_of_bonding": 3, "is_polar": true, "nearest_neighbours_Å": {"Ga–Se": 2.34, "Ga–P": 2.35}, "neighbours": {"Ga1": "4 P at 2.37 Å [GaP₄ tetrahedron]", "Ga2": "3 Se (1 at 2.34 and 2 at 2.46 Å) and 1 P at 2.37 Å [GaSe₃P tetrahedron, angles 103 to 111°]", "Ga3": "3 P (1 at 2.35 and 2 at 2.36 Å) and 1 Se at 2.43 Å [GaP₃Se tetrahedron]", "P1 and P2": "4 Ga at 2.35 to 2.37 Å", "Se1": "2 Ga at 2.34 Å (108° apart)", "Se2": "3 Ga (1 at 2.43 and 2 at 2.46 Å)"}, "shortest_distances_of_other_pairs_Å": {"Ga–Ga": 3.78}, "lowest_mixture_of_other_formulas": [{"formula": "GaP", "space_group": "F-43m", "share_of_atoms": 0.545, "formation_energy_eV_per_atom": -0.526, "structure_is_from": "the Materials Project"}, {"formula": "Ga2Se3", "space_group": "Cc", "share_of_atoms": 0.455, "formation_energy_eV_per_atom": -0.704, "structure_is_from": "the Materials Project"}], "energy_above_that_mixture_meV_per_atom": 6}, "structure": {"cell": {"a": 3.86, "b": 11.578, "c": 5.509}, "sites": [["Ga", "1a", 0, 0, 0], ["Ga", "2g", 0, 0.3365, 0.0084], ["Ga", "2h", 0.5, 0.1632, 0.4969], ["P", "1c", 0.5, 0, 0.7516], ["P", "2g", 0, 0.1667, 0.2493], ["Se", "1b", 0, 0.5, 0.2591], ["Se", "2h", 0.5, 0.3412, 0.7306]], "relaxed_in": "r²SCAN", "before_relaxation": {"source": "a calculated one, made by putting other elements into a structure from the Materials Project or the Crystallography Open Database and relaxing it with the learned potential PET-OMat", "space_group": "Pmm2", "cell": {"a": 3.899, "b": 11.697, "c": 5.578}, "sites": [["Ga", "1a", 0, 0, 0], ["Ga", "2g", 0, 0.3362, 0.0085], ["Ga", "2h", 0.5, 0.1628, 0.497], ["P", "1c", 0.5, 0, 0.7518], ["P", "2g", 0, 0.1665, 0.2493], ["Se", "1b", 0, 0.5, 0.2604], ["Se", "2h", 0.5, 0.3421, 0.7293]]}}, "notes_on_the_results": {"notes": ["Through its 4 P, Ga1 shares corners with 12 Ga (Ga–P–Ga 109 to 111°). Through its 1 P and 3 Se, Ga2 shares corners with 8 Ga (Ga–Se/P–Ga 103 to 111°). Through its 3 P and 1 Se, Ga3 shares corners with 11 Ga (Ga–P/Se–Ga 107 to 110°).", "The formation energy is relative to α-Ga, black P (measured enthalpies usually start from red P or else from white P, which lies higher) and trigonal Se.", "The relaxed crystal is itself among the listed phases, one built by analogy.", "No moments survive from a start with parallel spins.", "The band gap is indirect, from the zone-boundary point k = (0, 0.5, 0) to the zone-boundary point k = (0, 0.5, 0.5). The least direct gap lies at Γ. Here k is in the reciprocal axes of the conventional cell.", "At its size, the gap in r²SCAN is typically 20 to 40% too narrow, by our tests, and can be under half the real one."]}, "run_times": {"relaxation_and_ground_state": ["The learned potential PET-MAD, first guess at the structure, which DFT may not use (11 atoms): 10 s on 4 vCPUs (AMD EPYC).", "r²SCAN single point, 2 runs (11 atoms): 19 s (32 k-points, spin-polarised) and 23 s (180 k-points) on 4 vCPUs (AMD EPYC).", "r²SCAN relaxation (11 atoms, 32 k-points, 4 steps): 19 s on 4 vCPUs (AMD EPYC).", "r²SCAN single point with band energies, 2 runs (11 atoms, 32 k-points): 18 s (bands at 35 k-points) and 33 s (bands at 82 k-points) on 4 vCPUs (AMD EPYC).", "Together these used 8.1 vCPU-minutes."]}}